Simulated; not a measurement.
{"formula": "Sc2Mn3Ru", "space_group": "C2/m", "property": "electric field gradients and quadrupole couplings", "method": {"name": "r²SCAN", "program": "our DFT code", "known_error": "In our tests on 74 crystals, none a known magnet or with a U, 83 quadrupole couplings lay typically 10% from the measured ones, but small ones can be far off, and in four salts with nearly degenerate d orbitals Fe's Mössbauer splittings were mostly 1.6 to 3 times too large."}, "notes": ["The gradients are for atoms at rest. Vzz is the tensor's principal value of largest size. A coupling is the size of eQVzz/h, for the isotope's tabulated quadrupole moment Q (Stone, IAEA, INDC(NDS)-0833, 2021). A site's number counts its element's sites in the structure's order.", "The gradients are those of the magnetic state, whose order, uneven filling of the orbitals or slight distortion can give a site a gradient or an asymmetry that the structure's symmetry forbids. Where it makes a site's atoms differ, the largest is given. An NQR line leaves out the hyperfine field of that order, which would split it.", "The remaining notes are on the crystal's structure and ground state.", "r²SCAN can give a metal moments that are too large, or that the real one lacks, and can choose the wrong order.", "r²SCAN's large moments on Mn made several metals' volumes over 5% too large in our tests."], "caution": "Some of these results are doubtful; see the notes after them.", "values": {"sites": {"Sc": {"Vzz_1e21_V_per_m2": -0.8, "asymmetry": 0.03, "Vzz_axis": "towards a neighbouring Sc", "isotope": "45Sc", "quadrupole_coupling_size_MHz": 4.26, "highest_NQR_line_MHz": 0.912}, "Mn1": {"Vzz_1e21_V_per_m2": -5.19, "asymmetry": 0.17, "isotope": "55Mn", "quadrupole_coupling_size_MHz": 41.4, "highest_NQR_line_MHz": 12.4}, "Mn2": {"Vzz_1e21_V_per_m2": -4.72, "asymmetry": 0.47, "isotope": "55Mn", "quadrupole_coupling_size_MHz": 37.7, "highest_NQR_line_MHz": 10.9}, "Ru": {"Vzz_1e21_V_per_m2": -5.86, "asymmetry": 0.79, "isotope": "101Ru", "quadrupole_coupling_size_MHz": 65.2, "highest_NQR_line_MHz": 17.9}}}, "structure": {"cell": {"a": 8.57, "b": 5.281, "c": 5.224, "beta": 124.06}, "sites": [["Sc", "4i", 0.3722, 0, 0.6222], ["Mn", "2a", 0, 0, 0], ["Mn", "4e", 0.25, 0.25, 0], ["Ru", "2c", 0, 0, 0.5]], "relaxed_in": "r²SCAN", "starting_structure": "a calculated one from the Alexandria database"}, "ground_state": {"method": "r²SCAN", "program": "our DFT code", "energy_above_hull_meV_per_atom": 3, "magnetic_order": "ferrimagnetic"}, "repeats": [{"of": "a calculation of field gradients", "report": ["Electric field gradients at Sc, by VASP in r²SCAN, for the crystal at rest. Vzz is the tensor's principal value of largest size, in 10²¹ V/m², and η its asymmetry. C_Q is the size of eQVzz/h, for ⁴⁵Sc, which has spin 7/2 and Q = −220 mb. Every atom is held where it was in our DFT code's calculation of the field gradients.", "Sc: Vzz = −0.85 towards a neighbouring Sc and η = 0.04, so ⁴⁵Sc has C_Q = 4.51 MHz and its highest NQR line at 0.966 MHz.", "Vzz at other sites: Mn1 −5.27, Mn2 −4.75, Ru −6.71.", "In our tests in r²SCAN, gradients of under 10²¹ V/m² differed between the two codes by 0.09 × 10²¹ or more at one site in ten.", "The number of sites follows from the structure, which the repeat holds, so it isn't checked."]}], "notes_on_the_results": {"notes": ["At Mn1, Mn2 and Ru, a coarser mesh of k-points may change the gradient by up to a quarter, or by 0.04 × 10²¹ V/m² where it is small."]}, "run_times": {"this_property": ["Our DFT code, r²SCAN single point with electric field gradients, 2 runs (6 atoms, spin-polarised): 61 s (1,872 k-points) and 1.8 min (16×16×16 k-mesh) on 16 vCPUs (AMD EPYC)."]}}